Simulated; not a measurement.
{"formula": "AuGeAs", "space_group": "C2", "property": "point defect", "of": {"defect": "Se on As's site"}, "method": {"name": "r²SCAN supercell at one k-point, searched from several starting structures in PBEsol, corrected for its size, and set against HSE06's band edges", "program": "VASP 6.6.1, with our DFT code for the band edges and the permittivity, and pydefect 0.10.1 for the correction"}, "notes": ["Charges from +3 to −1 were calculated, in a supercell of 48 atoms whose images lie 9.8 Å apart. There, at one mean-value k-point, away from Γ, VASP relaxed 17 defect structures with PBEsol, and then, with r²SCAN, the best at each charge that the defect held. A relaxation stops, often at its first step in the second functional, once it is predicted to gain under 4 meV more in the first or 8 meV in the second, and that gain is counted. One that runs out of steps may have up to 50 meV left. The size correction (after Kumagai and Oba) uses a static permittivity of 16 to 35 by axis.", "Only the nearest neighbours are listed, so longer bonds may be left out."], "caution": "The crystal's structure or ground state is in some doubt; see the notes after the results.", "structure": {"cell": {"a": 7.51, "b": 6.267, "c": 6.338, "beta": 118.85}, "sites": [["Au", "4c", 0.2486, 0, 0.2468], ["Ge", "4c", 0.1858, 0.3693, 0.0791], ["As", "4c", 0.1853, 0.1255, 0.5851]], "relaxed_in": "r²SCAN", "starting_structure": "a calculated one from the Materials Project"}, "values": {"host_band_gap_eV": 0.45, "stable_charges": [1, 0], "transition_levels": [{"charges": "+1/0", "above_valence_band_eV": 0.45, "below_conduction_band_eV": 0.0, "kind": "shallow donor"}], "formation_energy_with_fermi_level_at_valence_band_top_eV": {"+1": 0.13, "0": 0.58, "-1": 1.52}, "formation_energy_with_fermi_level_in_mid_gap_eV": 0.35, "growth_for_these_energies": {"favours_the_defect": "most", "chemical_potentials_from_elements_at_0_K_eV": {"Se": -0.48, "As": -0.28}, "in_equilibrium_with": ["elemental Au", "elemental Ge", "solid GeSe₂ from the Materials Project"]}}, "ground_state": {"method": "r²SCAN", "program": "our DFT code", "energy_above_hull_meV_per_atom": 36, "magnetic_order": "none"}, "notes_on_the_results": {"notes": ["Aligned by the mean electrostatic potential, HSE06's valence-band top lies 0.10 eV below r²SCAN's, and its conduction-band bottom 0.10 eV above r²SCAN's, whose gap is 0.26 eV with the supercell's settings. These values leave out spin–orbit coupling, which hardly changes the ground state's gap. Unless it is said below, a deep level stays put while those edges move, so its depth changes by that edge's shift.", "The level (+1/0) is shallow: no deeper state of its electron was found by a search that began in PBEsol, and a hydrogen-like model with a calculated band mass of 0.16 free-electron masses binds it by under 0.01 eV. No negative state was found to be stable in the gap (though the crossing (+1/−1) lies only 0.25 eV inside the conduction band).", "At a charge of +1, it has 1 As at 2.49 Å, 1 Ge at 2.52 Å and 2 Au at 2.60 Å, where As had 1 As at 2.45 Å, 1 Ge at 2.46 Å and 2 Au at 2.53 Å.", "At a charge of −1 it or the atoms near it can rearrange, but the best such structure that was found misses being stable by 0.49 eV where it comes nearest: it has 1 Ge at 2.46 Å and 2 Au at 2.53 to 2.57 Å, where As had 1 As at 2.45 Å, 1 Ge at 2.46 Å and 2 Au at 2.53 Å (of which 1 As is now 3.42 Å away), and lies 1.1 Å off the site.", "The remaining notes are on the crystal's structure and ground state.", "The crystal lies 36 meV per atom above another structure of this formula, one from our own calculations in space group Cc.", "In r²SCAN, a gap as narrow as this crystal's is often half the real one, or less."], "on_the_method": {"known_error": "Twenty donors' levels were 0.15 eV from measured ones on average, but the seven deeper than 0.1 eV were 0.4 off and the worst 1.4; formation energies were 0.5 eV off for Schottky and Frenkel pairs, nearly all in halides, and a like calculation of neutral oxygen vacancies was 0.8 eV off."}}, "run_times": {"this_property": ["Our DFT code, r²SCAN single point (6 atoms, 75 k-points): 8 s on 4 vCPUs (AMD EPYC).", "Our DFT code, HSE06 single point with band energies, 4 runs (6 atoms, 147 k-points): from 3.0 min (bands at 9 k-points) to 5.5 min (bands at 17 k-points) on 16 vCPUs (AMD EPYC), summing to 18 min.", "Our DFT code, r²SCAN single point with band energies (6 atoms, 144 k-points, bands at 4 k-points): 12 s on 4 vCPUs (AMD EPYC).", "Our DFT code, r²SCAN DFPT Γ-point phonons, permittivity and Born charges with their ground state (6 atoms, 300 k-points, 1,690-point k-mesh for the density and further k-points of its own for the field's response): 3.8 min on 16 vCPUs (AMD EPYC).", "pydefect, finite-size charge corrections, 16 runs: 2 to 3 s each on 4 vCPUs, summing to 37 s.", "Its runs, timed or not, include those on the perfect crystal, and any on an element, but not those behind its hull of competing phases."]}}